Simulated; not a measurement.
{"title": "Br₂ breaking the Si–Si dimer bond of (*Si)₂(*SiH)SiBr, on Si(100)-(2×1), with one H on each dimer atom", "sort": "cleavage of a dimer bond", "process": "chemical etching, by neutral molecules or atoms in a vacuum, with no ions, light or solvent", "equation": "(*Si)₂(*SiH)SiBr + Br₂(g) → (*Si)₂SiBr₂ + *SiHBr", "notation": "A star marks an atom that is bound to the rest of the solid, a dot a dangling bond, and (g) one molecule or atom in the gas.", "surface": "Si(100)-(2×1), with one H on each dimer atom. On the reacting Si atom, Br took the place of H.", "molecules": ["Br₂, bromine"], "series": [{"series": "A molecule breaks one of a surface atom's bonds (the proton's relay: none; the surface: Si(100)-(2×1), with one H on each dimer atom; the site: 1; the bond: to *SiH (a dimer bond); the atom's end groups: Br; the atom's bonds to the solid: 3)", "what_changes": "the etchant", "here": "Br₂"}, {"series": "A molecule breaks one of a surface atom's bonds (the etchant: Br₂; the proton's relay: none; the surface: Si(100)-(2×1), with one H on each dimer atom; the site: 1; the atom's end groups: Br; the atom's bonds to the solid: 3; the kind of bond: one to the solid)", "what_changes": "the bond", "here": "to *SiH (a dimer bond)"}, {"series": "A molecule breaks one of a surface atom's bonds (the etchant: Br₂; the proton's relay: none; the surface: Si(100)-(2×1), with one H on each dimer atom; the site: 1; the bond: to *SiH (a dimer bond); the atom's bonds to the solid: 3)", "what_changes": "the atom's end groups", "here": "Br"}, {"series": "A molecule breaks one of a surface atom's bonds (the etchant: Br₂; the proton's relay: none; the atom's end groups: Br; the atom's bonds to the solid: 3; the kind of bond: one to the solid)", "what_changes": "the surface and its site, and where an atom has unlike bonds the one that breaks", "here": "Si(100)-(2×1), with one H on each dimer atom; site 1; (*Si)₂(*SiH)SiBr; bond to *SiH (a dimer bond)"}, {"series": "A molecule breaks one of a surface atom's bonds (the etchant: Br₂; the proton's relay: none; the surface: Si(100)-(2×1), with one H on each dimer atom; the site: 1; the atom's end groups at first: Br; the kind of bond: one to the solid; the earlier steps' gas: HBr)", "what_changes": "the number of earlier steps on that atom, and where an atom has unlike bonds the one that breaks", "here": "0, (*Si)₂(*SiH)SiBr, bond to *SiH (a dimer bond)"}, {"series": "A molecule breaks one of a surface atom's bonds (the etchant: X₂; the proton's relay: none; the surface: Si(100)-(2×1), with one H on each dimer atom; the site: 1; the bond: to *SiH (a dimer bond); the atom's end groups: X; the atom's bonds to the solid: 3)", "what_changes": "the halogen X", "here": "Br"}], "method": {"slab": "The slab was cut from the bulk crystal, with 7 atomic layers and an H-capped back. The lowest 2 layers and their H are held. For this record DFT relaxed all but the 32 held atoms of the slab's 80 (Si₅₆H₂₃Br), in a periodic cell of 10.87 by 10.87 Å at 90° (1.18 nm²) that is 27.5 Å high. The cell's sides and the held atoms' places were set beforehand, with our DFT code, another plane-wave PAW code.", "dft": "Plane-wave PAW DFT in VASP 6.6.1, with a cutoff of 500 eV, a 2×2 mesh of k-points shifted from Γ by 0.5 and 0.5 of a step, Gaussian smearing of 0.01 eV and a dipole correction. Each gas is one molecule in a box, at the same cutoff. The PAW datasets are VASP's Br_GW, H_GW and Si, whose projectors are applied in real space on slabs. Structures were converged on r²SCAN+rVV10's own forces, to 0.03 eV/Å unless a doubt says otherwise, by our optimiser, in which a learned potential only chooses the next point. Each energy is then a single point from a fresh start, with its total moment held at a whole number. Where a closed shell on a slab had orbitals that polarise easily, or a narrow gap, a start with opposed moments was tried too, and a triplet if that won, if the gap was narrow or, in r²SCAN+rVV10, if one atom had filled and empty levels close together. A molecule with a small gap was tried at other total moments. Other methods began from r²SCAN+rVV10's moments, and on a slab kept an open shell's total. The lowest state is given, and that search can miss a lower one. The values in HSE06-D3(BJ), rev-vdW-DF2 and RPBE are such single points on r²SCAN+rVV10's structures, and not those methods' own minima or saddles. RPBE has no dispersion term, so can put a state that dispersion binds, as it does a large adsorbed molecule, far too high. Short launches in RPBE start each run, seed its spins, and print the charges of r²SCAN+rVV10's orbitals, which they then hold still. Their energies and forces, of which VASP can warn, aren't used. HSE06's exact exchange is on VASP's coarser grid (PRECFOCK = Fast), which by an estimate puts about 1% of such cases off by 0.02 to 0.05 eV, or over 10% of a small value.", "search": "Paths were searched with the potential PET-MAD (PET-MAD-S 1.6, learned from r²SCAN without spin), with D3(BJ) added. From 1 choice of reacting atoms it relaxed 96 poses with the bonds half made, tried to climb from 3 of them to saddles, and drove the bonds from 10 other starts, and found 11 paths, repeats included. The lowest paths, if any, were then tried in DFT. Each saddle has a negative curvature in DFT, and was followed down on both sides. A lower path, or another reaction altogether, may exist. Any barrier between the gas and the path's start wasn't searched for in DFT. Beside those counts, a second search from 23 new starts, with another learned potential, offered DFT no further path. Paths that begin after some other reaction were refused. The lowest product was also sought by a second search, from new starts. Products with no other broken bond were also sought from every side of the bond. The searches for paths gave DFT none of this step. In a further try DFT led the etchant to the bond along 2 open lines, which PET-MAD had helped to choose. It also started again from 2 saddles of earlier searches, with the product at any like bond now counting. On a line, one of the etchant's atoms was held near points 0.2 Å apart while the rest relaxed roughly, and was then let go. Saddles were sought freely from the humps of any line that ended as asked. Of 4 starts, 2 gave the step's new bonds with no other change, and 2 took the etchant to another atom or bond. The path that is given came from that try.", "clusters": "A value “on a cluster” is the slab's in HSE06-D3(BJ), plus the named method's less HSE06-D3(BJ)'s on H13Br3Si9, which is cut from each structure around the reacting atoms, with H on its 12 cut bonds. A gas is its own cluster. Those runs are PySCF's, all-electron and scalar-relativistic (X2C), with density fitting and no counterpoise correction. The functionals are in x2c-TZVPPall with added diffuse functions, and the VV10 and rVV10 terms are evaluated on densities that were converged without them. Whatever the cluster leaves out, such as most of a molecule's binding by dispersion, stays the hybrid's. As a test of the cut, the change from r²SCAN+rVV10 to HSE06-D3(BJ) in the barrier differs by 0.01 eV between cluster and slab, or 3% of that value. In six steps of deposition, ωB97M-V's values on a cluster lay a mean 0.07 eV (6%) from its values on the whole slab in our DFT code, mostly binding more, and 0.19 eV (25%) for one adsorption.", "zero_point_terms": "They are harmonic, from the vibrations of 10 atoms at and around the reacting bonds, with all the others held. DFT's are from central differences of 0.03 Å, which soften the turning of an X–H, so that a free H₂'s or HF's reads up to about 200i cm⁻¹. "}, "known_errors": ["Where 17 saddles from the same search were set against experiments, mostly for small molecules on silicon and metals, r²SCAN+rVV10's energy from the gas was off by 0.38 eV on average (70% of their mean size), and too low in 16. Against seven measured activation energies of eliminations from silanes, halodisilanes and germanes in the gas, r²SCAN+rVV10 with zero-point terms was off by 0.18 eV on average (8%), and missed our mark on the changes between like reactions (0.28 eV off, or about 100% of their mean size). On those molecules ωB97M-V (7%) and CCSD(T) (5%) met our marks. The highest step of one atom's removal didn't predict the measured activation energies of eight whole etches of Si and SiO₂, and missed our mark. Three of those, all by halogens or their atoms, had a stage for which no path to a stable product was found, and the other five were off by 0.8 eV on average (about 80%). These checks, and any counts of repeated searches, are from calculations in our DFT code, another code. The quickest 26 of 28 steps that were searched afresh in both codes had the same sort of outcome, though in one a search found only a part of the path. Their r²SCAN+rVV10 barriers and other energies differed by a mean 0.018 eV (under 2%), and by at most 0.05 eV but for two reaction energies (0.13 and 0.28 eV), whose searches probably found different products. The other 2 weren't compared.", "In a random 44 steps with a whole barrier, a harder search from another seed moved that by a mean 0.04 eV (3%), and lowered no highest saddle by over 0.05 eV, but in two it found only a barrier 0.3 or 0.5 eV (5 or 48%) higher. Of eight with a partial or stray path, it lowered one by 1.05 eV (75% of those barriers' mean). Of 11 with no barrier, it gave a saddle in one. ", "Energies are electronic ones, extrapolated to no smearing, with no zero-point, thermal or entropy terms and no spin–orbit coupling. They hold for this slab and coverage, and the slab's size wasn't varied for this case."], "doubts": ["In this step both of the molecule's halves form new bonds. A step in which one atom is taken and the rest escapes as a radical wasn't searched, and may be easier.", "This is the flat monohydride, whereas a wafer that was last cleaned in HF is rougher and richer in H."], "reacting_bonds": {"mechanism_searched": "The reacting Si atom gains Br, and the Si atom from which it parts gains Br.", "site_and_mechanism": "directly", "bonds_to_form": ["Si49–Br81", "Si52–Br82"], "bonds_to_break": ["Br81–Br82", "Si49–Si52"]}, "outcome": "One saddle was found on the path. A free etchant may well be drawn to another atom first. At the saddle the atoms of one new bond are still 5.0 Å apart. The molecule's second half reaches its atom only as the structure relaxes, on a stretch where no other spin state was tried. It may well land elsewhere, or escape.", "values": [{"quantity": "barrier", "definition": "The energy of the saddle less that of the adsorbed complex. The path itself starts 0.10 eV above the latter, and no barrier between those two was calculated.", "eV": {"r²SCAN+rVV10": 0.46, "HSE06-D3(BJ)": 0.59, "rev-vdW-DF2": 0.37, "RPBE": 0.61, "ωB97M-V on a cluster": 0.9}, "agreement": "The slab's 3 methods with dispersion span 0.22 eV, or 48% of r²SCAN+rVV10's value.", "zero_point_term_to_add_eV": {"r²SCAN+rVV10": -0.02}}, {"quantity": "saddle's energy from the gas", "definition": "The energy of the saddle less that of the reactants apart. It's negative where the saddle lies below the gas's level.", "eV": {"r²SCAN+rVV10": 0.09, "HSE06-D3(BJ)": 0.14, "rev-vdW-DF2": -0.06, "RPBE": 0.7, "ωB97M-V on a cluster": 0.5}, "agreement": "The slab's 3 methods with dispersion disagree on the sign, and span 0.20 eV. RPBE, without dispersion, has the same sign as r²SCAN+rVV10.", "zero_point_term_to_add_eV": {"r²SCAN+rVV10": 0.0}}, {"quantity": "reverse barrier", "definition": "The energy of the saddle less that of the path's end.", "eV": {"r²SCAN+rVV10": 2.48, "HSE06-D3(BJ)": 2.68, "rev-vdW-DF2": 2.17, "RPBE": 1.85, "ωB97M-V on a cluster": 3.11}, "agreement": "The slab's 3 methods with dispersion span 0.51 eV, or 21% of r²SCAN+rVV10's value.", "zero_point_term_to_add_eV": {"r²SCAN+rVV10": -0.05}}, {"quantity": "largest rise", "definition": "Each method's own largest rise from one state to a later one, between the reactants and the products, among the states that it calculated. In r²SCAN+rVV10 it's from the adsorbed complex to the saddle.", "eV": {"r²SCAN+rVV10": 0.46, "HSE06-D3(BJ)": 0.59, "rev-vdW-DF2": 0.37, "RPBE": 0.7, "ωB97M-V on a cluster": 0.9}, "agreement": "The slab's 3 methods with dispersion span 0.22 eV, or 48% of r²SCAN+rVV10's value.", "zero_point_term_to_add_eV": {"r²SCAN+rVV10": -0.02}}, {"quantity": "adsorption energy", "definition": "The energy of the adsorbed complex less that of the reactants apart. It's negative where the gas binds, before it reacts. Only places near the reacting sites were searched.", "eV": {"r²SCAN+rVV10": -0.37, "HSE06-D3(BJ)": -0.44, "rev-vdW-DF2": -0.43, "RPBE": 0.09, "ωB97M-V on a cluster": -0.41}, "agreement": "The slab's 3 methods with dispersion agree on the sign, and span 0.07 eV, or 19% of r²SCAN+rVV10's value. RPBE, without dispersion, has the opposite sign to r²SCAN+rVV10.", "zero_point_term_to_add_eV": {"r²SCAN+rVV10": 0.01}}, {"quantity": "reaction energy", "definition": "The energy of the path's end less that of the reactants apart. It's negative where the step releases energy. The product is the minimum in which this path ends, and may not be the lowest.", "eV": {"r²SCAN+rVV10": -2.39, "HSE06-D3(BJ)": -2.54, "rev-vdW-DF2": -2.23, "RPBE": -1.16, "ωB97M-V on a cluster": -2.61}, "agreement": "The slab's 3 methods with dispersion agree on the sign, and span 0.31 eV, or 13% of r²SCAN+rVV10's value. RPBE, without dispersion, has the same sign as r²SCAN+rVV10.", "zero_point_term_to_add_eV": {"r²SCAN+rVV10": 0.04}}], "rate_constants": {"about": "log₁₀ of rates in s⁻¹ over one saddle at one site, by harmonic transition-state theory. Each takes its method's energies, and r²SCAN+rVV10's quantum vibrations of the atoms that the zero-point terms cover, with those under 50 cm⁻¹ raised to that. The spread is that of the methods with dispersion. It isn't the whole error, since tunnelling, other paths, anharmonic motion and the other atoms' entropy are left out. None is given where a barrier is too low for the theory, or from a molecule that the method binds by under 3kT. They haven't been checked against measurements, and aren't rates of growth or etching.", "tables": [{"of": "From the gas over the saddle. It's for a free site and an ideal gas at 1 Torr, and holds while adsorbed molecules mostly desorb again. None is given where they would mostly fill the site.", "rates": [{"celsius": 25, "log10_per_second": {"r²SCAN+rVV10": -0.2, "HSE06-D3(BJ)": -1.1, "rev-vdW-DF2": 2.3, "RPBE": -10.4, "ωB97M-V on a cluster": -7.0}, "spread_in_decades": 9.3}, {"celsius": 250, "log10_per_second": {"r²SCAN+rVV10": 0.8, "HSE06-D3(BJ)": 0.3, "rev-vdW-DF2": 2.2, "RPBE": -5.0, "ωB97M-V on a cluster": -3.1}, "spread_in_decades": 5.3}, {"celsius": 600, "log10_per_second": {"r²SCAN+rVV10": 1.5, "HSE06-D3(BJ)": 1.2, "rev-vdW-DF2": 2.3, "RPBE": -2.0, "ωB97M-V on a cluster": -0.9}, "spread_in_decades": 3.2}]}, {"of": "From the adsorbed complex over the saddle. The molecule can desorb instead, so this doesn't rank gases by how readily they react.", "rates": [{"celsius": 25, "log10_per_second": {"r²SCAN+rVV10": 4.6, "HSE06-D3(BJ)": 2.5, "rev-vdW-DF2": 6.2, "RPBE": null, "ωB97M-V on a cluster": -2.9}, "spread_in_decades": 9.1}, {"celsius": 250, "log10_per_second": {"r²SCAN+rVV10": 7.9, "HSE06-D3(BJ)": 6.7, "rev-vdW-DF2": 8.8, "RPBE": null, "ωB97M-V on a cluster": 3.7}, "spread_in_decades": 5.1}, {"celsius": 600, "log10_per_second": {"r²SCAN+rVV10": 9.7, "HSE06-D3(BJ)": 9.0, "rev-vdW-DF2": 10.2, "RPBE": null, "ωB97M-V on a cluster": 7.1}, "spread_in_decades": 3.1}]}, {"of": "Backwards from the path's end over the saddle.", "rates": [{"celsius": 25, "log10_per_second": {"r²SCAN+rVV10": -28.6, "HSE06-D3(BJ)": -32.0, "rev-vdW-DF2": -23.3, "RPBE": -18.0, "ωB97M-V on a cluster": -39.2}, "spread_in_decades": 15.9}, {"celsius": 250, "log10_per_second": {"r²SCAN+rVV10": -10.7, "HSE06-D3(BJ)": -12.6, "rev-vdW-DF2": -7.7, "RPBE": -4.7, "ωB97M-V on a cluster": -16.7}, "spread_in_decades": 9.0}, {"celsius": 600, "log10_per_second": {"r²SCAN+rVV10": -1.2, "HSE06-D3(BJ)": -2.3, "rev-vdW-DF2": 0.6, "RPBE": 2.4, "ωB97M-V on a cluster": -4.8}, "spread_in_decades": 5.4}]}]}, "notes": ["A separate search over sites and conformers found no product of this equation alone that lies more than 0.05 eV below this path's."], "states": {"about": "All of these are r²SCAN+rVV10's, unless a key names another method. An atom's number is its place in the cell, and a bonded neighbour is any atom within about 1.3 times the sum of the covalent radii, which at a saddle can be a mere contact. Energies count from the surface before the step, with any arriving gas far away. An imaginary wavenumber is from DFT's curvature along a direction that the optimiser's model gave, so its size is roughly a lower limit. Stiff vibrations are the harmonic ones above 1300 cm⁻¹, of the atoms around the reacting bonds alone. A slab's gap and edges are those of the whole thin slab at its k-points, surface states and underside included, so they aren't the material's own. Those points omit Γ, so they can overstate even the slab's gap, and serve only to compare states. Where a molecule has no bound empty level, its LUMO is a state of its box. The dipole is the whole cell's, and is positive where its positive end is on top. Bader's charges are left out where their basins were doubtful, and on a slab with covalent bonds between like atoms, where their signs can mislead. Hirshfeld's are on another scale, and are usually several times smaller. ", "in_order": [{"state": "the surface before the step", "is": "a minimum", "lengths_Å": {"Si49–Si52": 2.41}, "stiff_vibrations_per_cm": [2165], "bonded_neighbours_Å": {"Si49": "Br80 2.25, Si41 2.35, Si48 2.35, Si52 2.41", "Si52": "H75 1.49, Si44 2.35, Si43 2.35, Si49 2.41"}, "hirshfeld_charges_e": {"Si49": 0.08, "Si52": 0.07}, "gap_eV": {"r²SCAN+rVV10": 1.67, "HSE06-D3(BJ)": 2.1}, "band_edges_from_the_vacuum_eV": {"r²SCAN+rVV10": {"highest_filled": -5.46, "lowest_empty": -3.78}, "HSE06-D3(BJ)": {"highest_filled": -5.71, "lowest_empty": -3.61}}, "dipole_e_Å": -0.09}, {"state": "the arriving gas", "is": "a molecule of Br₂", "lengths_Å": {"Br81–Br82": 2.29}, "bonded_neighbours_Å": {"Br81": "Br82 2.29", "Br82": "Br81 2.29"}, "hirshfeld_charges_e": {"Br81": 0.0, "Br82": 0.0}, "homo_lumo_gap_eV": {"r²SCAN+rVV10": 2.64, "HSE06-D3(BJ)": 3.7}}, {"state": "the adsorbed complex", "is": "a minimum off the path, the lowest that was found with the gas whole, which may lie at another site", "energy_eV": -0.37, "lengths_Å": {"Br81–Br82": 2.35, "Br82–H78": 2.13, "Br82–Si55": 3.33}, "stiff_vibrations_per_cm": [2198], "bonded_neighbours_Å": {"Si55": "H78 1.52, Si47 2.35, Si42 2.35, Si54 2.41", "H78": "Si55 1.52", "Br81": "Br82 2.35", "Br82": "Br81 2.35"}, "hirshfeld_charges_e": {"Si55": 0.07, "H78": -0.07, "Br81": -0.03, "Br82": 0.05}, "gap_eV": {"r²SCAN+rVV10": 1.26, "HSE06-D3(BJ)": 1.85}, "dipole_e_Å": -0.27}, {"state": "the path's start", "is": "a minimum", "energy_eV": -0.27, "lengths_Å": {"Si49–Br81": 5.76, "Si52–Br82": 3.29, "Br81–Br82": 2.33, "Si49–Si52": 2.42}}, {"state": "the saddle", "is": "a saddle", "energy_eV": 0.09, "lengths_Å": {"Si49–Br81": 5.03, "Si52–Br82": 2.78, "Br81–Br82": 2.47, "Si49–Si52": 2.7}, "angles_deg": {"Br82–Br81–Si49": 18, "Si52–Si49–Br81": 77, "Br81–Br82–Si52": 155, "Si49–Si52–Br82": 61}, "stiff_vibrations_per_cm": [2169], "bonded_neighbours_Å": {"Si49": "Br80 2.27, Br82 2.80, Si48 2.36, Si41 2.37, Si52 2.70", "Si52": "H75 1.49, Si43 2.36, Si44 2.37, Si49 2.70, Br82 2.78", "Br81": "Br82 2.47", "Br82": "Br81 2.47, Si52 2.78, Si49 2.80"}, "hirshfeld_charges_e": {"Si49": 0.1, "Si52": 0.08, "Br81": -0.13, "Br82": 0.06}, "gap_eV": {"r²SCAN+rVV10": 1.09, "HSE06-D3(BJ)": 1.54}, "dipole_e_Å": -0.46}, {"state": "the path's end", "is": "a minimum", "energy_eV": -2.39, "lengths_Å": {"Si49–Br81": 2.23, "Si52–Br82": 2.25, "Br81–Br82": 3.26, "Si49–Si52": 4.43}, "stiff_vibrations_per_cm": [2123], "bonded_neighbours_Å": {"Si49": "Br80 2.23, Br81 2.23, Si41 2.34, Si48 2.34", "Si52": "H75 1.49, Br82 2.25, Si44 2.35, Si43 2.35", "Br81": "Si49 2.23", "Br82": "Si52 2.25"}, "hirshfeld_charges_e": {"Si49": 0.14, "Si52": 0.11, "Br81": -0.03, "Br82": -0.07}, "gap_eV": {"r²SCAN+rVV10": 1.72, "HSE06-D3(BJ)": 2.15}, "dipole_e_Å": -0.17}]}, "structures": {"about": "Positions in Å of the reacting groups and the atoms that hold them, with the vacuum along +z. The minima and saddles are r²SCAN+rVV10's. The slab is periodic in its plane, so two bonded atoms may be printed a cell apart.", "the path's start": "Si41 4.17 6.74 13.68; Si43 4.00 1.42 13.75; Si44 6.73 4.17 13.71; Si48 1.42 3.99 13.72; Si49 3.22 4.96 14.89; Si52 4.93 3.25 14.92; H75 5.37 2.93 16.33; Br80 2.60 5.70 16.92; Br81 2.25 1.47 19.36; Br82 3.85 2.24 17.86", "the saddle": "Si41 4.20 6.71 13.67; Si43 3.99 1.42 13.74; Si44 6.71 4.20 13.68; Si48 1.42 3.98 13.74; Si49 3.13 5.04 14.97; Si52 5.04 3.13 14.99; H75 5.81 2.64 16.16; Br80 2.25 6.44 16.51; Br81 1.93 2.22 18.96; Br82 3.17 3.16 17.04", "the path's end": "Si41 4.14 6.79 13.71; Si43 4.01 1.36 13.76; Si44 6.79 4.14 13.75; Si48 1.37 4.02 13.72; Si49 2.75 5.41 14.99; Si52 5.88 2.28 14.86; H75 6.88 1.28 14.39; Br80 1.53 6.66 16.38; Br81 3.93 4.21 16.44; Br82 6.22 1.97 17.06"}, "run_times": ["search for the step's paths with the learned potential PET-MAD and D3(BJ), 2 runs (82 atoms): 1,117 to 1,951 s each on 16 vCPUs (AMD EPYC).", "starts for a second search with the learned potential PET-MAD and D3(BJ), 2 runs (82 atoms): 217 to 251 s each on 8 vCPUs (AMD EPYC).", "searches for saddles and their ends with a learned potential, and not DFT, 2 runs (82 atoms): 55 to 171 s each on one shared H100.", "search for the lowest product with the learned potential PET-MAD and D3(BJ) (82 atoms): 214 s on 16 vCPUs (AMD EPYC).", "single points on a second search's paths with the learned potential PET-MAD and D3(BJ) (82 atoms): 26 s on 4 vCPUs (AMD EPYC).", "single points of a molecule or a capped cluster in HSE06-D3(BJ), ωB97M-V, r²SCAN+rVV10, in a triple-zeta basis, in PySCF, 2 runs (2 to 25 atoms): 13 to 284 s each on 8 vCPUs (AMD EPYC, Intel Xeon).", "single points of a molecule or a capped cluster in HSE06-D3(BJ), ωB97M-V, r²SCAN+rVV10, in a triple-zeta basis, in PySCF, 7 runs (23 to 27 atoms): 152 to 536 s each on 16 vCPUs (AMD EPYC, Intel Xeon).", "search for open lines to the bond with the learned potential PET-MAD and D3(BJ) (82 atoms): 461 s on 16 vCPUs (Intel Xeon).", "first guesses at the step's saddles with the learned potential PET-MAD and D3(BJ) (82 atoms): 337 s on 16 vCPUs (AMD EPYC).", "relaxations with a learned potential, and not DFT (82 atoms): 38 s on one shared H100.", "checks of the proposed structures with the learned potential PET-MAD and D3(BJ) (82 atoms): 17 s on 8 vCPUs (AMD EPYC).", "search for an intact product with the learned potential PET-MAD and D3(BJ) (82 atoms): 309 s on 16 vCPUs (Intel Xeon)."]}